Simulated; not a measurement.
{"formula": "PbO", "space_group": "Pbcm", "property": "band gap", "method": {"name": "HSE06, without phonons or spin–orbit coupling, but for the values that name the coupling", "program": "dft", "known_error": "In our tests on 150 semiconductors to which it gave 1 to 4 eV, HSE06 missed the measured gap by 0.3 eV on average, and was up to about 1 eV too narrow in ionic ones."}, "notes": ["HSE06's band edges were sought on its k-mesh, at points where the ground state's bands lie at or near their edges, and where its own levels pointed to a narrower gap. So a place that symmetry doesn't fix is usually taken from those bands, and is only rough.", "The change that spin–orbit coupling makes to the gap is from HSE06 made self-consistent with it.", "In our tests on 16 gaps under 4 eV, HSE06 with the coupling was 0.2 eV narrower than measured on average, and it can be 1 eV narrower in an ionic crystal.", "Coordinates of k are in the reciprocal axes of the conventional cell.", "The remaining notes are on the crystal's structure and ground state.", "The crystal's relaxation began in space group Pca2_1 with 8 atoms in the primitive cell, and ended within 0.03 Å of the higher symmetry of space group Pbcm."], "structure": {"cell": {"a": 5.93, "b": 5.508, "c": 4.707}, "sites": [["Pb", "4d", 0.2298, 0.0109, 0.25], ["O", "4d", 0.133, 0.407, 0.25]], "relaxed_in": "r²SCAN+rVV10", "starting_structure": "a calculated one from the Materials Project"}, "values": {"band_gap_eV": 2.96, "gap_type": "indirect", "valence_top_at": "Γ", "conduction_bottom_at": "near k = (0.49, 0.44, 0.37)", "least_direct_gap_eV": 3.26, "least_direct_gap_at": "near k = (0.5, 0.43, 0.36)", "band_gap_with_spin_orbit_eV": 2.85, "least_direct_gap_with_spin_orbit_eV": 3.17}, "measured": ["The measured band gap is 2.7 eV, at an unstated temperature, taken here to be of the form with space group Pbcm (quoted by Perry and Wilkinson, Applied Physics A, 2007).", "A measured gap includes the effects of vibrations and of spin–orbit coupling, which usually narrow it, and an optical one is lower again by the exciton's binding. Where the gap is indirect, a value that isn't said to be direct or indirect may be the lowest direct gap.", "Measured: band gap 2.67 eV (orthorhombic, 300 K, indirect).", "Measured: band gap 2.7 eV (β-PbO massicot, orthorhombic).", "Measured on PbO (P4/nmm): smallest direct gap 2.84 eV (300 K, optical absorption)."], "ground_state": {"method": "r²SCAN+rVV10", "program": "dft", "energy_above_hull_meV_per_atom": 0, "band_gap_eV": 2.43, "band_gap_with_spin_orbit_eV": 2.31, "magnetic_order": "none"}, "run_times": {"this_property": ["HSE06 single point with band energies, 2 runs (8 atoms): 23 s (36 k-points, bands at 2 k-points) and 61 s (64 k-points, bands at 5 k-points) on 16 vCPUs (AMD EPYC).", "HSE06+SOC single point with band energies (8 atoms, 36 k-points, bands at 2 k-points): 2.2 min on 16 vCPUs (Intel Xeon).", "Together these used 58 vCPU-minutes."]}}